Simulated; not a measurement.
{"formula": "LiLaHf2N4", "space_group": "Cmcm", "property": "electric field gradients and quadrupole couplings", "method": {"name": "r²SCAN", "program": "dft", "known_error": "In our tests on 74 crystals, 83 quadrupole couplings of various elements lay typically 10% from the measured ones, and within 25% four times in five, though small ones can be far off."}, "notes": ["The gradients are for atoms at rest. Vzz is the tensor's principal value of largest size. A coupling is the size of eQVzz/h, for the isotope's tabulated quadrupole moment Q (Stone, IAEA, INDC(NDS)-0833, 2021). A site's number counts its element's sites in the structure's order.", "Spin–orbit coupling is left out, which can move the gradients at and beside Hf. In our tests it moved some heavy elements' by next to nothing, and Bi's in Bi₂Se₃ by over half."], "caution": "Some of these results are doubtful; see the notes after them.", "structure": {"cell": {"a": 3.291, "b": 10.812, "c": 11.068}, "sites": [["Li", "4c", 0, 0.1635, 0.25], ["La", "4c", 0, 0.8961, 0.25], ["Hf", "8f", 0, 0.3653, 0.5572], ["N", "4a", 0, 0, 0], ["N", "4c", 0, 0.5665, 0.25], ["N", "8f", 0, 0.261, 0.1078]], "relaxed_in": "r²SCAN", "starting_structure": "a calculated one from the Alexandria database"}, "values": {"sites": {"Li": {"Vzz_1e21_V_per_m2": -0.037, "asymmetry": 0.42, "isotope": "7Li", "quadrupole_coupling_size_MHz": 0.036, "highest_NQR_line_MHz": 0.018}, "La": {"Vzz_1e21_V_per_m2": -8.32, "asymmetry": 0.82, "isotope": "139La", "quadrupole_coupling_size_MHz": 41.4, "highest_NQR_line_MHz": 8.24}, "Hf": {"Vzz_1e21_V_per_m2": -9.57, "asymmetry": 0.86, "isotope": "177Hf", "quadrupole_coupling_size_MHz": 780, "highest_NQR_line_MHz": 154}, "N1": {"Vzz_1e21_V_per_m2": -2.05, "asymmetry": 0.47, "Vzz_axis": "at 46° to its shortest bond (to Hf)", "isotope": "14N", "quadrupole_coupling_size_MHz": 1.01, "highest_NQR_line_MHz": 0.881}, "N2": {"Vzz_1e21_V_per_m2": 1.16, "asymmetry": 0.34, "Vzz_axis": "along b", "isotope": "14N", "quadrupole_coupling_size_MHz": 0.575, "highest_NQR_line_MHz": 0.48}, "N3": {"Vzz_1e21_V_per_m2": -1.64, "asymmetry": 0.66, "Vzz_axis": "towards a neighbouring Li", "isotope": "14N", "quadrupole_coupling_size_MHz": 0.809, "highest_NQR_line_MHz": 0.741}}}, "ground_state": {"method": "r²SCAN", "program": "dft", "energy_above_hull_meV_per_atom": 0, "magnetic_order": "none"}, "notes_on_the_results": {"notes": ["By Löwdin's projections, N1's p orbital along the axis of Vzz holds 1.47 electrons, and the two across it 1.40 each on average; N2's p orbital along the axis of Vzz holds 1.40 electrons, and the two across it 1.48 each on average; N3's p orbital along the axis of Vzz holds 1.50 electrons, and the two across it 1.41 each on average. These counts move charge from anions to cations, so they compare only between sites with like neighbours, and to about 0.03 electron. In our tests an imbalance of under 0.2 electron followed the gradient poorly.", "Where the asymmetry is near 1, Vzz's sign and axis say little.", "The remaining notes are on the crystal's structure and ground state.", "In r²SCAN, a gap as narrow as this crystal's is often half the real one, or less."]}, "run_times": {"this_property": ["r²SCAN single point with electric field gradients (16 atoms, 192 k-points): 30 s on 4 vCPUs (Intel Xeon).", "r²SCAN single point (16 atoms, 192 k-points): 45 s on 4 vCPUs (Intel Xeon).", "Together these used 5.0 vCPU-minutes."]}}